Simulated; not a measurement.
{"formula": "La5Cu2Zn", "space_group": "I4/mcm", "property": "relaxed structure and formation energy", "method": {"name": "r²SCAN", "program": "dft", "known_error": "On alloys and other crystals with few anions or none in our tests, it missed measured formation enthalpies by 0.05 eV per atom and volumes by 1.5% on average. Its competing phases and elements may have used any of our builds. Put on one zero, their energies agreed within 0.13 meV per atom in nine of ten, but about one magnetic run in fifty ended in another state."}, "notes": ["A learned potential took the relaxation's first steps, and DFT finished it. No distortion of lower symmetry was looked for, except any that an order of spins or orbitals brings, so the crystal may be unstable against one.", "The hull is built from a list of measured and predicted phases of these elements, in the same method. Most of those were relaxed by a learned potential and then loosely by DFT, which in a few left the potential's cell as it was.", "In our tests the cohesive energies of 22 transition metals missed by 0.4 eV per atom on average, and a compound carries its elements' errors in proportion.", "The states at the Fermi level are averaged over about 0.1 eV.", "A label such as La1 counts that element's sites, in the structure's order.", "The formation energy is relative to double hcp La, fcc Cu and hcp Zn.", "Our list of phases has no other structure of this formula, so none was compared."], "caution": "Some of these results are doubtful; see the notes after them.", "structure": {"cell": {"a": 8.369, "c": 12.69}, "sites": [["La", "4c", 0, 0, 0], ["La", "16l", 0.1597, 0.6597, 0.1459], ["Cu", "8h", 0.3775, 0.8775, 0], ["Zn", "4a", 0, 0, 0.25]], "relaxed_in": "r²SCAN", "before_relaxation": {"source": "a calculated one from the Alexandria database", "space_group": "I4/mcm", "cell": {"a": 8.356, "c": 12.76}, "sites": [["La", "4c", 0, 0, 0], ["La", "16l", 0.1604, 0.6604, 0.1465], ["Cu", "8h", 0.3774, 0.8774, 0], ["Zn", "4a", 0, 0, 0.25]]}}, "values": {"formation_energy_eV_per_atom": -0.141, "energy_above_hull_meV_per_atom": 33, "cohesive_energy_eV_per_atom": 3.76, "band_gap_eV": 0.0, "states_at_fermi_level_per_eV_per_atom": 0.96, "unenhanced_sommerfeld_coefficient_mJ_per_K2_per_mol_of_atoms": 2.27, "density_g_per_cm3": 6.63, "volume_Å3_per_atom": 27.77, "magnetic_order": "ferromagnetic", "kind_of_order_is_decided_in_this_method": false, "net_moment_μB_per_formula_unit": 0.68, "dimensions_of_bonding": 3, "is_polar": false, "nearest_neighbours_Å": {"Cu–Cu": 2.9, "La–Cu": 3.02, "La–Zn": 3.17}, "neighbours": {"La1": "2 Zn at 3.17 Å, 4 Cu at 3.32 Å and 8 La at 3.65 Å", "La2": "3 Cu (2 at 3.02 and 1 at 3.17 Å), 7 La at 3.40 to 3.78 Å and 2 Zn at 3.41 Å", "Cu": "1 Cu at 2.90 Å and 8 La (4 at 3.02, 2 at 3.17 and 2 at 3.32 Å)", "Zn": "10 La (2 at 3.17 and 8 at 3.41 Å)"}, "lowest_mixture_of_other_formulas": [{"formula": "La2Cu", "space_group": "Pnma", "share_of_atoms": 0.375, "formation_energy_eV_per_atom": -0.115, "structure_is_by_analogy": true}, {"formula": "La2Zn", "space_group": "I4/mmm", "share_of_atoms": 0.375, "formation_energy_eV_per_atom": -0.242, "structure_is_by_analogy": true}, {"formula": "LaCu", "space_group": "Pnma", "share_of_atoms": 0.25, "formation_energy_eV_per_atom": -0.162, "structure_is_from": "the Materials Project"}], "energy_above_that_mixture_meV_per_atom": 33}, "notes_on_the_results": {"notes": ["The magnetic order is undecided, since a rougher run with opposed spins, which are slight within the atomic spheres, ended near or below parallel spins and wasn't followed up. DFT often gives a metal weak moments that the real one lacks, so this one's may not be real."]}, "run_times": {"relaxation_and_ground_state": ["The learned potential PET-MAD, first guess at the structure, which DFT may not use (16 atoms): 9 s on 4 vCPUs (Intel Xeon).", "r²SCAN single point, 3 runs (16 atoms): from 23 s (5×5×5 k-mesh, light settings) to 95 s (200 k-points) on 4 vCPUs (Intel Xeon), summing to 2.7 min.", "r²SCAN single point, 8 runs (spin-polarised): from 9 s (16 atoms, 5×5×5 k-mesh, light settings) to 2.2 min (32 atoms, 64 k-points, light settings) on 16 vCPUs, summing to 6.7 min.", "r²SCAN relaxation (16 atoms, 5×5×5 k-mesh, spin-polarised, 6 steps): 84 s on 16 vCPUs (Intel Xeon).", "r²SCAN single point with band energies (16 atoms, 200 k-points, bands at 59 k-points, spin-polarised): 67 s on 16 vCPUs (Intel Xeon).", "Together these used 2.6 vCPU-hours."]}}